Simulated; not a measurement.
{"formula": "Ba4InN", "space_group": "Cmcm", "property": "magnetic moments under pressure", "method": {"name": "r²SCAN+rVV10, from cells of slightly less and more volume with the shape and atoms relaxed, at 0 K", "program": "dft", "known_error": "In our tests of r²SCAN on three strongly magnetic metals, the net moment's fall with pressure was within 12% of the measured one in two of them, but three times too small in YFe₂, and in 29 crystals whose d ln m/d ln V was 1 or more, another meta-GGA found no magnetic order in half, and typically differed by a factor of two in the rest."}, "notes": ["Its molecules, chains or layers are only weakly bound to one another, so the modulus, and any slope per GPa, is rough.", "The remaining notes are on the crystal's structure and ground state.", "r²SCAN+rVV10 can give a metal moments that are too large, or that the real one lacks, and can choose the wrong order."], "caution": "Some of these results are doubtful; see the notes after them.", "structure": {"cell": {"a": 5.613, "b": 20.9, "c": 7.799}, "sites": [["Ba", "4a", 0, 0, 0], ["Ba", "4c", 0, 0.4177, 0.25], ["Ba", "8f", 0, 0.1782, 0.5016], ["In", "4c", 0, 0.6016, 0.25], ["N", "4c", 0, 0.9007, 0.25]], "relaxed_in": "r²SCAN+rVV10", "starting_structure": "a calculated one from the Alexandria database"}, "values": {"log_moment_slope_with_log_volume": 3.65, "hydrostatic_bulk_modulus_GPa": 12.7}, "ground_state": {"method": "r²SCAN+rVV10", "program": "dft", "energy_above_hull_meV_per_atom": 15, "magnetic_order": "ferromagnetic"}, "notes_on_the_results": {"notes": ["With 2% less and more volume (steps of 0.02 in ln V), and the shape and atoms relaxed, in the same magnetic order, the pressure changes by +0.26 and −0.25 GPa, which is a bulk modulus of 12.7 GPa. Each 1% of volume changes a by −0.06%, b by 0.88% and c by 0.18%.", "The integral of the spin density's size, which is 0.19 μB per atom, changes by −7.14% when squeezed and by +7.47% when stretched, so d ln m/d ln V is 3.65. The net moment changes by −0.003 and −0.001 μB per formula unit.", "Its elastic constants didn't settle whether the structure is mechanically stable, and these results are for it with its symmetry kept."]}, "run_times": {"this_property": ["r²SCAN+rVV10 relaxation in a fixed cell, 8 runs (12 atoms, 200 k-points, spin-polarised): from 26 s (1 step) to 2.7 min (5 steps) on 16 vCPUs, summing to 9.6 min."]}}